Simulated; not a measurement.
{"property": "hyperfine couplings of a paramagnetic defect, as ESR and ENDOR would see them", "host": "zircon, ZrSiO₄", "formula": "ZrSiO4", "defect": "a vacancy of Si", "symbol": "v_Si", "charge": -1, "spin_S": "1/2", "method": "Every coupling is calculated by DFT, and not measured, in the plane-wave PAW program VASP 6.6.1 (a patched build), with the tensors as in Szász, Hornos, Marsman and Gali (Phys. Rev. B 88, 075202). Each is under its method's name: the screened hybrid HSE06; DD-PBE0, an unscreened hybrid with a share of 1/ε∞ = 0.257 of exact exchange (with ε∞ from r²SCAN in our DFT code); the meta-GGA r²SCAN; or the GGA PBEsol. With less exact exchange a trapped carrier tends to spread further. The cell has 180 sites, on r²SCAN's lattice from our DFT code, with the Γ point alone, a cutoff of 400 eV and the PAW files O, Si_GW and Zr_sv_GW. The starting structure and the spin came from an earlier search over sites, shapes and spins, in r²SCAN and HSE06 in our DFT code. HSE06 relaxed it at that spin, aiming at forces under 0.05 eV/Å. Each method was then made self-consistent at that one structure and spin, from HSE06's orbitals. The contact term includes VASP's perturbative term for the core's polarisation at O, which VASP finds with a GGA's potential in every method. It leaves out the frozen core's polarisation at Si and Zr. The calculation is scalar-relativistic, with no spin–orbit coupling, and so has no g shift and no orbital term. It has no vibrations either. Nuclear spins, moments and abundances are from EasySpin's table, after Stone (IAEA INDC(NDS)-0658 and 0650).", "lab_check": "For nuclei other than transition-metal guests' own, the method passed its check against 73 measured couplings of 45 centres: HSE06's median error in a coupling's size was 7%, with 65 within 30%. DD-PBE0's was 7%, r²SCAN's 10% and PBEsol's 19%. HSE06's median error in 16 measured quadrupole couplings' sizes was 8%, and 58 of 71 centres had the point group of their source's model. Signs weren't checked, and many of the measured values were read from abstracts or from others' tables. Another 8 measured centres have no finished calculation.", "known_error": "In tests in HSE06 on a few centres, the largest coupling of the atom with the most spin changed by up to 7% in a cell twice as large (5 centres, in SiC, AlN, Si₃N₄ and HfO₂), by up to 3% with a higher cutoff and finer grids (9 centres), and by under 1% when relaxed further (10). In the first two of those tests, weaker couplings changed by up to 11% and 6%. All of those were at the Γ point. For five more centres in smaller cells of InGaZnO₄, In₂O₃ and ZnO, three of them at a mean-value point, the higher cutoff and finer grids changed none by over 4%. In narrower gaps the spin reaches further, and the errors are larger: for Se⁺ in Si, in PBEsol, 512 sites on a mesh changed the nearest Si's coupling by about 20%, and a weaker one by over a factor of two. Each PAW file was tested on a few small radicals or free ions, against all-electron X2C in PySCF in the same functional, with the coupling's operator by our own code. Each isotope below has VASP's error in a for the worst test with s-like spin, and for the worst with pure p or d spin, whose a comes from polarisation alone, where there was such a test. Those errors are percentages of the all-electron HSE06 value, and a positive one lies on the side away from zero. With p or d spin, much of r²SCAN's and PBEsol's difference from HSE06 in a is this error in the core's treatment, so b and the atoms' spins compare the functionals more fairly. The field gradients weren't tested in that way. Quadrupole couplings of B, Zn, Ga, Ge and In may be somewhat off. Searching 61 defects again, with three times the random moves, found a lower state at 7 of their 183 stable charges (4%).", "definitions": "Couplings are for H = S·A·I, with the state's whole spin S, and include the sign of the isotope's magnetic moment. The isotropic part a is the contact term. The axial part b is half of the dipolar principal value of largest size, so an axial tensor has a + 2b along its axis and a − b across it. At g = 2, 28.0 MHz splits a line by 1 mT. Vzz is the electric field gradient's principal value of largest size, and η is |Vxx − Vyy|/|Vzz|. In the methods other than HSE06, b and Vzz are from the principal values whose axes lie nearest to HSE06's. An atom's spin is the net spin, in electrons, of all the space that is nearer to it than to any other atom, so a vacancy's is shared among its neighbours. The parts by angular momentum are those within its PAW sphere, which misses much of a diffuse orbital and can take in some of a neighbour's. Places are in Å from the defect's middle. They and the axes are in the Cartesian frame of the primitive cell below. A small v is a vacancy.", "notes": ["The search left doubts about this state, such as whether the rearranged host holds its carrier as much as the defect does, or whether it's the lowest.", "A small a of Zr is rough, and wasn't used in finding the point group. The couplings were calculated with VASP's fine grid doubled. "], "structure_in_HSE06": {"in_words": "One O lies between the sites, with 1 O at 1.31 Å. A 4-fold site of Si is empty, 1.13 Å from the O. A 3-fold site of O is empty, 1.38 Å from the O. The two empty sites are 1.62 Å apart. A host's atom between the sites, with an empty site beside it, has sometimes just swung aside, with its bonds whole.", "atoms_as_element_x_y_z_spin": ["O 0.56 0.10 0.31 0.67", "O 0.98 -0.43 1.43 0.28", "O -1.57 -0.68 1.66 0.00", "O -0.29 -1.92 -0.95 0.03", "Zr -0.27 2.80 -1.09 0.00", "O -0.27 1.40 -2.83 0.00", "Zr -0.27 -0.87 -2.60 0.00", "O 3.15 0.57 -0.03 0.00", "O 0.94 2.70 0.78 0.02", "O -1.47 2.62 0.76 0.00", "O -2.35 -0.61 -2.19 0.00", "O 1.82 -0.60 -2.20 0.00", "Zr -0.41 -0.65 3.27 0.00", "Si 3.02 -0.64 -1.10 0.00"]}, "spin_on_all_atoms_by_element": {"HSE06": {"O": 1.0, "Si": 0.0, "Zr": 0.0}, "DD-PBE0": {"O": 1.0, "Si": 0.0, "Zr": 0.0}, "r²SCAN": {"O": 1.0, "Si": 0.0, "Zr": 0.0}, "PBEsol": {"O": 0.99, "Si": 0.0, "Zr": 0.01}}, "isotopes": {"¹⁷O": {"I": "5/2", "γ/2π_MHz/T": -5.774, "Q_barn": -0.0256, "natural_abundance_percent": 0.038, "tests_on_radicals": {"with s-like spin": {"all_electron_a_in_HSE06_MHz": -275, "VASP's_error_percent": {"HSE06": 3, "r²SCAN": 15, "PBEsol": 6}}, "with pure p spin": {"all_electron_a_in_HSE06_MHz": -58.8, "VASP's_error_percent": {"HSE06": 5, "r²SCAN": 69, "PBEsol": 19}}, "VASP's_error_in_b_in_HSE06_percent": 2}}, "⁹¹Zr": {"I": "5/2", "γ/2π_MHz/T": -3.975, "Q_barn": -0.176, "natural_abundance_percent": 11.22, "tests_on_radicals": {"with pure d spin": {"all_electron_a_in_HSE06_MHz": 241, "VASP's_error_percent": {"HSE06": 16, "r²SCAN": 58}}, "with s-like spin": {"all_electron_a_in_HSE06_MHz": -255, "VASP's_error_percent": {"HSE06": -12, "r²SCAN": -9, "PBEsol": -10}}, "VASP's_error_in_b_in_HSE06_percent": 0}}, "²⁹Si": {"I": "1/2", "γ/2π_MHz/T": -8.465, "natural_abundance_percent": 4.6832, "tests_on_radicals": {"with s-like spin": {"all_electron_a_in_HSE06_MHz": -416, "VASP's_error_percent": {"HSE06": 1, "r²SCAN": -5, "PBEsol": 2}}, "with pure p spin": {"all_electron_a_in_HSE06_MHz": -145, "VASP's_error_percent": {"HSE06": 3, "r²SCAN": -15, "PBEsol": 8}}, "VASP's_error_in_b_in_HSE06_percent": -1}}}, "about_the_shells": "No symmetry was imposed on the runs. The approximate point group has those of the crystal's operations that keep the nearby atoms within 0.07 Å (0.2 Å in a flexible network, if its bonds match), and the main spins and their couplings within 15%, in HSE06 or on a mesh if one was run. Spins and tensors are averaged over it, since the supercell and its k-point often have less symmetry than the defect. Where they split like nuclei by more than that, the group found is too low. A shell is the nuclei of one element that lie about as far from the defect's middle and whose principal values match within about 5% of the largest, by symmetry or by chance. Its values are their mean, and its place, neighbours and axis are those of one of them. Only the defect's own atoms, those with the most spin and the most strongly coupled are given, and none that lies nearly as close to the defect's image in the next cell. The values are for one frozen structure, whose spin can be gathered on fewer atoms than ESR finds. A real centre that hops or tunnels between like distortions shows their average, and one on another of the host's sites may differ.", "approximate_point_group": "C1", "shells": [{"nucleus": "¹⁷O", "count": 1, "role": "the defect's own and the one with the most spin in HSE06", "place_Å": "0.56 0.10 0.31", "neighbours": "1 O at 1.31 Å", "spin_on_each_atom": {"HSE06": 0.668, "DD-PBE0": 0.67, "r²SCAN": 0.646, "PBEsol": 0.598}, "spin_in_its_sphere_in_HSE06": {"s": 0.012, "p": 0.562}, "isotropic_a_MHz": {"HSE06": -58.3, "DD-PBE0": -58.8, "r²SCAN": -95.4, "PBEsol": -29.4}, "core's_part_of_a_in_HSE06_MHz": 96.2, "axial_b_MHz": {"HSE06": -115, "DD-PBE0": -116, "r²SCAN": -113, "PBEsol": -101}, "principal_values_in_HSE06_MHz": [-289, 58.2, 56.0], "axis_of_b_in_HSE06": "0.31 0.89 0.33", "quadrupole_coupling_eQVzz/h_MHz": {"HSE06": 18.9, "DD-PBE0": 19.0, "r²SCAN": 18.5, "PBEsol": 17.4}, "η_in_HSE06": 0.56}, {"nucleus": "¹⁷O", "count": 1, "place_Å": "0.98 -0.43 1.43", "from_the_nearest_atom_with_the_most_spin_Å": 1.31, "neighbours": "1 O at 1.31 Å and 2 Zr at 2.20 to 2.32 Å", "spin_on_each_atom": {"HSE06": 0.275, "DD-PBE0": 0.274, "r²SCAN": 0.28, "PBEsol": 0.296}, "spin_in_its_sphere_in_HSE06": {"s": 0.005, "p": 0.218}, "isotropic_a_MHz": {"HSE06": -27.5, "DD-PBE0": -27.6, "r²SCAN": -40.5, "PBEsol": -11.6}, "core's_part_of_a_in_HSE06_MHz": 39.9, "axial_b_MHz": {"HSE06": -49.9, "DD-PBE0": -49.8, "r²SCAN": -49.7, "PBEsol": -50.0}, "principal_values_in_HSE06_MHz": [-127, 24.7, 20.2], "axis_of_b_in_HSE06": "0.25 0.90 0.35", "quadrupole_coupling_eQVzz/h_MHz": {"HSE06": -13.8, "DD-PBE0": -13.8, "r²SCAN": -13.7, "PBEsol": -12.7}, "η_in_HSE06": 0.4}, {"nucleus": "¹⁷O", "count": 1, "place_Å": "-0.29 -1.92 -0.95", "from_the_nearest_atom_with_the_most_spin_Å": 2.52, "neighbours": "2 Zr at 1.95 to 1.96 Å", "spin_on_each_atom": {"HSE06": 0.026, "DD-PBE0": 0.026, "r²SCAN": 0.034, "PBEsol": 0.041}, "spin_in_its_sphere_in_HSE06": {"s": 0.002, "p": 0.023}, "isotropic_a_MHz": {"HSE06": -15.3, "DD-PBE0": -15.2, "r²SCAN": -18.7, "PBEsol": -16.6}, "core's_part_of_a_in_HSE06_MHz": 3.57, "axial_b_MHz": {"HSE06": -4.73, "DD-PBE0": -4.68, "r²SCAN": -5.89, "PBEsol": -6.57}, "principal_values_in_HSE06_MHz": [-24.7, -10.6, -10.5], "axis_of_b_in_HSE06": "0.29 0.78 0.55", "quadrupole_coupling_eQVzz/h_MHz": {"HSE06": 0.55, "DD-PBE0": 0.56, "r²SCAN": 0.45, "PBEsol": 0.35}, "η_in_HSE06": 0.75}, {"nucleus": "¹⁷O", "count": 1, "place_Å": "0.94 2.70 0.78", "from_the_nearest_atom_with_the_most_spin_Å": 2.67, "neighbours": "1 Si at 1.63 Å and 2 Zr at 2.17 to 2.23 Å", "spin_on_each_atom": {"HSE06": 0.017, "DD-PBE0": 0.016, "r²SCAN": 0.02, "PBEsol": 0.024}, "spin_in_its_sphere_in_HSE06": {"s": 0.001, "p": 0.014}, "isotropic_a_MHz": {"HSE06": -6.67, "DD-PBE0": -6.66, "r²SCAN": -8.31, "PBEsol": -6.99}, "core's_part_of_a_in_HSE06_MHz": 2.33, "axial_b_MHz": {"HSE06": -3.24, "DD-PBE0": -3.21, "r²SCAN": -3.84, "PBEsol": -4.09}, "principal_values_in_HSE06_MHz": [-13.1, -3.5, -3.36], "axis_of_b_in_HSE06": "0.11 0.98 0.18", "quadrupole_coupling_eQVzz/h_MHz": {"HSE06": -2.58, "DD-PBE0": -2.58, "r²SCAN": -2.38, "PBEsol": -2.28}, "η_in_HSE06": 0.89}, {"nucleus": "⁹¹Zr", "count": 1, "place_Å": "-0.28 -3.86 -1.15", "from_the_nearest_atom_with_the_most_spin_Å": 4.3, "neighbours": "8 O at 1.95 to 2.37 Å", "spin_on_each_atom": {"HSE06": 0.002, "DD-PBE0": 0.002, "r²SCAN": 0.003, "PBEsol": 0.004}, "spin_in_its_sphere_in_HSE06": {"s": 0.001, "d": 0.002}, "isotropic_a_MHz": {"HSE06": -3.51, "DD-PBE0": -3.44, "r²SCAN": -4.16, "PBEsol": -5.03}, "axial_b_MHz": {"HSE06": -0.55, "DD-PBE0": -0.55, "r²SCAN": -0.69, "PBEsol": -0.88}, "principal_values_in_HSE06_MHz": [-4.62, -3.02, -2.89], "axis_of_b_in_HSE06": "-0.10 0.99 0.00", "quadrupole_coupling_eQVzz/h_MHz": {"HSE06": -44.3, "DD-PBE0": -44.5, "r²SCAN": -43.9, "PBEsol": -44.2}, "η_in_HSE06": 0.55}, {"nucleus": "⁹¹Zr", "count": 1, "place_Å": "3.12 -0.66 1.89", "from_the_nearest_atom_with_the_most_spin_Å": 3.1, "neighbours": "8 O at 2.10 to 2.28 Å", "spin_on_each_atom": {"HSE06": 0.003, "DD-PBE0": 0.003, "r²SCAN": 0.004, "PBEsol": 0.007}, "spin_in_its_sphere_in_HSE06": {"d": 0.002}, "isotropic_a_MHz": {"HSE06": 3.31, "DD-PBE0": 3.39, "r²SCAN": 3.83, "PBEsol": 3.56}, "axial_b_MHz": {"HSE06": -0.6, "DD-PBE0": -0.6, "r²SCAN": -0.63, "PBEsol": -0.73}, "principal_values_in_HSE06_MHz": [4.03, 3.79, 2.1], "axis_of_b_in_HSE06": "-0.55 0.83 -0.10", "quadrupole_coupling_eQVzz/h_MHz": {"HSE06": -14.0, "DD-PBE0": -14.0, "r²SCAN": -14.3, "PBEsol": -14.4}, "η_in_HSE06": 0.75}, {"nucleus": "⁹¹Zr", "count": 1, "place_Å": "-0.41 -0.65 3.27", "from_the_nearest_atom_with_the_most_spin_Å": 3.21, "neighbours": "8 O at 1.98 to 2.39 Å", "spin_on_each_atom": {"HSE06": -0.002, "DD-PBE0": -0.002, "r²SCAN": -0.003, "PBEsol": -0.002}, "spin_in_its_sphere_in_HSE06": {"s": -0.001, "d": -0.002}, "isotropic_a_MHz": {"HSE06": 3.47, "DD-PBE0": 3.8, "r²SCAN": 3.83, "PBEsol": 3.41}, "axial_b_MHz": {"HSE06": 0.13, "DD-PBE0": 0.13, "r²SCAN": 0.15, "PBEsol": 0.13}, "principal_values_in_HSE06_MHz": [3.73, 3.43, 3.26], "axis_of_b_in_HSE06": "0.77 0.03 -0.64", "quadrupole_coupling_eQVzz/h_MHz": {"HSE06": 28.4, "DD-PBE0": 28.4, "r²SCAN": 27.4, "PBEsol": 28.0}, "η_in_HSE06": 0.89}, {"nucleus": "²⁹Si", "count": 1, "place_Å": "3.02 -0.64 -1.10", "from_the_nearest_atom_with_the_most_spin_Å": 2.94, "neighbours": "4 O at 1.62 to 1.63 Å", "spin_on_each_atom": {"HSE06": 0.0, "DD-PBE0": 0.0, "r²SCAN": 0.0, "PBEsol": 0.0}, "isotropic_a_MHz": {"HSE06": -0.17, "DD-PBE0": -0.18, "r²SCAN": -0.14, "PBEsol": -0.06}, "axial_b_MHz": {"HSE06": -0.49, "DD-PBE0": -0.49, "r²SCAN": -0.48, "PBEsol": -0.46}, "principal_values_in_HSE06_MHz": [-1.15, 0.34, 0.31], "axis_of_b_in_HSE06": "0.82 -0.21 -0.54"}], "agreement_between_methods": {"about": "Each is against HSE06. The overlap is 1 − Σ|s − s′|/Σ(|s| + |s′|) over all atoms, and is 1 where their spins are the same. The counts and the mean are over the shells above that have a principal value of 5 MHz or more in HSE06, and the mean is of the changes' sizes, in the principal value whose axis lies nearest to that of HSE06's largest. DD-PBE0 has nearly HSE06's share of exact exchange in this host, so their agreement is little test.", "DD-PBE0": {"overlap_of_the_atoms'_spins": 1.0, "shells_with_the_same_sign_of_a": "4 of 4", "same_strongest_shell": true, "mean_change_in_the_largest_principal_value_percent": 0}, "r²SCAN": {"overlap_of_the_atoms'_spins": 0.98, "shells_with_the_same_sign_of_a": "4 of 4", "same_strongest_shell": true, "mean_change_in_the_largest_principal_value_percent": 17}, "PBEsol": {"overlap_of_the_atoms'_spins": 0.93, "shells_with_the_same_sign_of_a": "4 of 4", "same_strongest_shell": true, "mean_change_in_the_largest_principal_value_percent": 17}}, "host_crystal": {"space_group": "I4_1/amd", "primitive_cell_Å": ["3.3114 3.3114 2.9940", "-3.3114 -3.3114 2.9940", "3.3114 -3.3114 -2.9940"], "supercell_matrix": [[-3, -2, -2], [2, 0, -1], [0, -1, 2]], "nearest_image_Å": 13.8}, "run_times": ["a rough start in PBEsol or PBEsol+U, an HSE06 relaxation, and the couplings in HSE06 and then in the three other methods, in VASP (179 atoms): 19,709 s on 16 vCPUs (AMD EPYC)."]}